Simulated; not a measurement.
{"formula": "K3MgV2F9", "space_group": "P-3m1", "property": "band gap", "method": {"name": "HSE06, without phonons or spin–orbit coupling", "program": "dft", "known_error": "In our tests on 44 magnetic insulators of 3d metals, HSE06 missed the measured gap, mostly an edge of absorption, by 0.7 eV on average, and was usually too wide."}, "notes": ["Excitations within a partly filled d shell can absorb light far below this gap.", "The remaining notes are on the crystal's structure and ground state.", "r²SCAN+U can choose the wrong magnetic order, or give one to a crystal that really has none."], "structure": {"cell": {"a": 5.769, "c": 7.077}, "sites": [["K", "1a", 0, 0, 0], ["K", "2d", "1/3", "2/3", 0.332], ["Mg", "1b", 0, 0, 0.5], ["V", "2d", "1/3", "2/3", 0.8269], ["F", "3e", 0.5, 0, 0], ["F", "6i", 0.1622, 0.8378, 0.6607]], "relaxed_in": "r²SCAN+U (U = 1 eV on V)", "starting_structure": "a calculated one from the Alexandria database"}, "values": {"band_gap_eV": 3.95, "gap_type": "indirect", "valence_top_at": "L", "conduction_bottom_at": "Γ", "least_direct_gap_eV": 4.04, "least_direct_gap_at": "Γ", "sizes_of_the_largest_moments_within_atomic_spheres_μB": {"V": 2.27}}, "ground_state": {"method": "r²SCAN+U", "program": "dft", "energy_above_hull_meV_per_atom": 0, "band_gap_eV": 3.06, "magnetic_order": "antiferromagnetic"}, "run_times": {"this_property": ["HSE06 single point with band energies (15 atoms, 36 k-points, bands at 3 k-points, spin-polarised): 45 s on 16 vCPUs (Intel Xeon)."]}}